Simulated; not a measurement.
{"series": "Ions by the loss of SiH3 from M(SiH3)(CO)2, in the gas", "what_changes": "the central atom, M", "about": "These values are gathered from the members' own records, and the series may have further members that aren't given here. A pair of members is compared in the methods that have both. The methods disagree on it if two put it in opposite orders, each by more than any stated margin, and it's otherwise too close to tell if one is within that margin. Signs are counted likewise. A percentage is null where the mean size is within the margin. Agreement between methods doesn't show that they're right.", "quantities": [{"quantity": "the threshold at 0 K of dissociative attachment, with the electron on what is lost, in eV", "methods_and_checks": ["A threshold is the least energy that an electron has to bring for the parts at rest, with no barrier or resonance calculated, and a negative one means that the step gives out energy. Single points in PySCF, in a triple-zeta basis with diffuse functions (quadruple zeta for CCSD(T)), on ωB97X-D3(BJ) structures, with a shared spin–orbit shift and, unless the value is vertical, zero-point energy. A member may never have been made. Each ion has the lowest form that any start reached. Other isomers weren't searched for, and may lie lower. Thresholds of attachment aren't checked against measurements."], "members": [{"member": "e⁻ + Co(SiH3)(CO)2 → Co(CO)2 + SiH3⁻", "note": "The methods disagree on the spin of Co(SiH3)(CO)2: the singlet is lower in r²SCAN-D4 and B2GP-PLYP-D3(BJ), by up to 0.77 eV. The relaxed Co(SiH3)(CO)2 is taken as the triplet in every method. The double hybrid lies 0.75 eV outside the other functionals' range for this value. Either side may be wrong, as where one determinant describes a species badly. Its own record has more doubts.", "ωB97M-V": 0.54, "PBE0-D3(BJ)": 0.61, "r²SCAN-D4": 0.52, "B2GP-PLYP-D3(BJ)": -0.22, "CCSD(T)": 0.33}, {"member": "e⁻ + Rh(SiH3)(CO)2 → Rh(CO)2 + SiH3⁻", "ωB97M-V": 1.47, "PBE0-D3(BJ)": 1.47, "r²SCAN-D4": 1.5, "B2GP-PLYP-D3(BJ)": 1.79, "CCSD(T)": 1.63}, {"member": "e⁻ + Ir(SiH3)(CO)2 → Ir(CO)2 + SiH3⁻", "ωB97M-V": 1.25, "PBE0-D3(BJ)": 1.49, "r²SCAN-D4": 1.59, "B2GP-PLYP-D3(BJ)": 1.78, "CCSD(T)": 1.54}], "agreement": {"margin": 0.05, "all methods": {"on_each_member's_sign": {"agree": 2, "disagree": 1}, "on_each_pair's_order": {"agree": 2, "disagree": 1}}, "PBE0-D3(BJ) against ωB97M-V": {"on_each_member's_sign": {"agree": 3, "disagree": 0}, "on_each_pair's_order": {"agree": 2, "disagree": 0, "too_close_to_tell": 1}, "mean_difference": 0.103, "mean_absolute_difference_as_percent_of_the_mean_size": 9.5, "mean_absolute_difference_in_changes_between_members_as_percent_of_their_mean_size": 25.8}, "r²SCAN-D4 against ωB97M-V": {"on_each_member's_sign": {"agree": 3, "disagree": 0}, "on_each_pair's_order": {"agree": 2, "disagree": 1}, "mean_difference": 0.117, "mean_absolute_difference_as_percent_of_the_mean_size": 12.0, "mean_absolute_difference_in_changes_between_members_as_percent_of_their_mean_size": 38.7}, "B2GP-PLYP-D3(BJ) against ωB97M-V": {"on_each_member's_sign": {"agree": 2, "disagree": 1}, "on_each_pair's_order": {"agree": 2, "disagree": 0, "too_close_to_tell": 1}, "mean_difference": 0.03, "mean_absolute_difference_as_percent_of_the_mean_size": 49.4, "mean_absolute_difference_in_changes_between_members_as_percent_of_their_mean_size": 138.7}, "CCSD(T) against ωB97M-V": {"on_each_member's_sign": {"agree": 3, "disagree": 0}, "on_each_pair's_order": {"agree": 3, "disagree": 0}, "mean_difference": 0.08, "mean_absolute_difference_as_percent_of_the_mean_size": 20.2, "mean_absolute_difference_in_changes_between_members_as_percent_of_their_mean_size": 53.8}}}, {"quantity": "the threshold at 0 K of dissociative ionisation, in eV", "methods_and_checks": ["A threshold is the least energy that an electron has to bring for the parts at rest, with no barrier or resonance calculated, and a negative one means that the step gives out energy. Single points in PySCF, in a triple-zeta basis with diffuse functions (quadruple zeta for CCSD(T)), on ωB97X-D3(BJ) structures, with a shared spin–orbit shift and, unless the value is vertical, zero-point energy. A member may never have been made. Each ion has the lowest form that any start reached. Other isomers weren't searched for, and may lie lower. The check that follows covers only the members that are marked as within it. On 16 measured thresholds of dissociative ionisation (of halomethanes, three hydrides and three carbonyls), ωB97M-V is off by a mean of 0.25 eV (2.1%), which passes the limit of 3% that was set beforehand, as do its trends."], "members": [{"member": "e⁻ + Co(SiH3)(CO)2 → Co(CO)2⁺ + SiH3 + 2 e⁻", "note": "The methods disagree on the spin of Co(SiH3)(CO)2: the singlet is lower in r²SCAN-D4 and B2GP-PLYP-D3(BJ), by up to 0.77 eV. The relaxed Co(SiH3)(CO)2 is taken as the triplet in every method.", "ωB97M-V": 8.64, "PBE0-D3(BJ)": 8.78, "r²SCAN-D4": 9.13, "B2GP-PLYP-D3(BJ)": 8.77, "CCSD(T)": 8.85}, {"member": "e⁻ + Rh(SiH3)(CO)2 → Rh(CO)2⁺ + SiH3 + 2 e⁻", "note": "The methods disagree on the spin of Rh(CO)2⁺: the triplet is lower in ωB97M-V, by up to 0.08 eV. The relaxed Rh(CO)2⁺ is taken as the singlet in every method.", "ωB97M-V": 10.57, "PBE0-D3(BJ)": 10.64, "r²SCAN-D4": 10.78, "B2GP-PLYP-D3(BJ)": 11.02, "CCSD(T)": 10.79}, {"member": "e⁻ + Ir(SiH3)(CO)2 → Ir(CO)2⁺ + SiH3 + 2 e⁻", "note": "The triplet of Ir(CO)2⁺ lies too close to its singlet to be sure of its spin.", "ωB97M-V": 11.18, "PBE0-D3(BJ)": 11.26, "r²SCAN-D4": 11.37, "B2GP-PLYP-D3(BJ)": 11.55, "CCSD(T)": 11.35}], "agreement": {"margin": 0.05, "all methods": {"on_each_member's_sign": {"agree": 3, "disagree": 0}, "on_each_pair's_order": {"agree": 3, "disagree": 0}}, "PBE0-D3(BJ) against ωB97M-V": {"on_each_member's_sign": {"agree": 3, "disagree": 0}, "on_each_pair's_order": {"agree": 3, "disagree": 0}, "mean_difference": 0.0967, "mean_absolute_difference_as_percent_of_the_mean_size": 1.0, "mean_absolute_difference_in_changes_between_members_as_percent_of_their_mean_size": 2.8}, "r²SCAN-D4 against ωB97M-V": {"on_each_member's_sign": {"agree": 3, "disagree": 0}, "on_each_pair's_order": {"agree": 3, "disagree": 0}, "mean_difference": 0.297, "mean_absolute_difference_as_percent_of_the_mean_size": 2.9, "mean_absolute_difference_in_changes_between_members_as_percent_of_their_mean_size": 11.8}, "B2GP-PLYP-D3(BJ) against ωB97M-V": {"on_each_member's_sign": {"agree": 3, "disagree": 0}, "on_each_pair's_order": {"agree": 3, "disagree": 0}, "mean_difference": 0.317, "mean_absolute_difference_as_percent_of_the_mean_size": 3.1, "mean_absolute_difference_in_changes_between_members_as_percent_of_their_mean_size": 12.6}, "CCSD(T) against ωB97M-V": {"on_each_member's_sign": {"agree": 3, "disagree": 0}, "on_each_pair's_order": {"agree": 3, "disagree": 0}, "mean_difference": 0.2, "mean_absolute_difference_as_percent_of_the_mean_size": 2.0, "mean_absolute_difference_in_changes_between_members_as_percent_of_their_mean_size": 2.0}}}, {"quantity": "the threshold at 0 K of dissociative attachment, with the electron on what remains, in eV", "methods_and_checks": ["A threshold is the least energy that an electron has to bring for the parts at rest, with no barrier or resonance calculated, and a negative one means that the step gives out energy. Single points in PySCF, in a triple-zeta basis with diffuse functions (quadruple zeta for CCSD(T)), on ωB97X-D3(BJ) structures, with a shared spin–orbit shift and, unless the value is vertical, zero-point energy. A member may never have been made. Each ion has the lowest form that any start reached. Other isomers weren't searched for, and may lie lower. Thresholds of attachment aren't checked against measurements."], "members": [{"member": "e⁻ + Co(SiH3)(CO)2 → Co(CO)2⁻ + SiH3", "note": "The methods disagree on the spin of Co(SiH3)(CO)2: the singlet is lower in r²SCAN-D4 and B2GP-PLYP-D3(BJ), by up to 0.77 eV. The relaxed Co(SiH3)(CO)2 is taken as the triplet in every method. The methods disagree on the spin of Co(CO)2⁻: the triplet is lower in B2GP-PLYP-D3(BJ), by up to 0.11 eV. The relaxed Co(CO)2⁻ is taken as the singlet in every method. Its own record has more doubts.", "ωB97M-V": 1.29, "PBE0-D3(BJ)": 1.04, "r²SCAN-D4": 0.76, "B2GP-PLYP-D3(BJ)": 1.48, "CCSD(T)": 1.08}, {"member": "e⁻ + Rh(SiH3)(CO)2 → Rh(CO)2⁻ + SiH3", "ωB97M-V": 1.1, "PBE0-D3(BJ)": 0.77, "r²SCAN-D4": 0.55, "B2GP-PLYP-D3(BJ)": 0.51, "CCSD(T)": 0.78}, {"member": "e⁻ + Ir(SiH3)(CO)2 → Ir(CO)2⁻ + SiH3", "ωB97M-V": 1.08, "PBE0-D3(BJ)": 0.77, "r²SCAN-D4": 0.61, "B2GP-PLYP-D3(BJ)": 0.65, "CCSD(T)": 0.76}], "agreement": {"margin": 0.05, "all methods": {"on_each_member's_sign": {"agree": 3, "disagree": 0}, "on_each_pair's_order": {"agree": 2, "disagree": 0, "too_close_to_tell": 1}}, "PBE0-D3(BJ) against ωB97M-V": {"on_each_member's_sign": {"agree": 3, "disagree": 0}, "on_each_pair's_order": {"agree": 2, "disagree": 0, "too_close_to_tell": 1}, "mean_difference": -0.297, "mean_absolute_difference_as_percent_of_the_mean_size": 25.6, "mean_absolute_difference_in_changes_between_members_as_percent_of_their_mean_size": 38.1}, "r²SCAN-D4 against ωB97M-V": {"on_each_member's_sign": {"agree": 3, "disagree": 0}, "on_each_pair's_order": {"agree": 2, "disagree": 0, "too_close_to_tell": 1}, "mean_difference": -0.517, "mean_absolute_difference_as_percent_of_the_mean_size": 44.7, "mean_absolute_difference_in_changes_between_members_as_percent_of_their_mean_size": 38.1}, "B2GP-PLYP-D3(BJ) against ωB97M-V": {"on_each_member's_sign": {"agree": 3, "disagree": 0}, "on_each_pair's_order": {"agree": 2, "disagree": 0, "too_close_to_tell": 1}, "mean_difference": -0.277, "mean_absolute_difference_as_percent_of_the_mean_size": 34.9, "mean_absolute_difference_in_changes_between_members_as_percent_of_their_mean_size": 371.4}, "CCSD(T) against ωB97M-V": {"on_each_member's_sign": {"agree": 3, "disagree": 0}, "on_each_pair's_order": {"agree": 2, "disagree": 0, "too_close_to_tell": 1}, "mean_difference": -0.283, "mean_absolute_difference_as_percent_of_the_mean_size": 24.5, "mean_absolute_difference_in_changes_between_members_as_percent_of_their_mean_size": 52.4}}}]}